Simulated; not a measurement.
{"formula": "Sr2IrO5", "space_group": "Pnma", "property": "refractive index and optical absorption", "method": {"name": "r²SCAN by independent particles, moved to HSE06's gap, without excitons, local fields, phonons or spin–orbit coupling", "program": "dft", "known_error": "We have no test on magnets, and in our tests on 54 other crystals with direct gaps over 1.2 eV, it missed the refractive index measured below the gap by 3% on average."}, "notes": ["Spin–orbit coupling, which is left out, may change the gap and this spectrum.", "The onsets share the error of HSE06's gap. In our one test on a magnet of a 4d or 5d metal HSE06's gap was about 2 eV wider than the measured one, and in 44 magnetic insulators of 3d metals it missed by 0.7 eV on average.", "Coordinates of k are in the reciprocal axes of the conventional cell.", "The remaining notes are on the crystal's structure and ground state.", "With spin–orbit coupling a gap in r²SCAN is usually too narrow, so it needn't be nearer the real one than the gap without.", "The magnetic orders were compared without spin–orbit coupling, which is strong on Ir, and can change which is lowest.", "r²SCAN can choose the wrong magnetic order, or give one to a crystal that really has none."], "caution": "Some of these results are doubtful; see the notes after them.", "values": {"refractive_index_at_long_wavelengths": 2.46, "electronic_permittivity": 6.04, "refractive_index_at_589_nm": 3.01, "refractive_index_at_589_nm_by_polarisation": {"along a": 3.14, "along b": 3.02, "along c": 2.87}, "birefringence_at_long_wavelengths": 0.048, "birefringence_at_589_nm": 0.266, "abbe_number": null, "onset_of_direct_absorption_at_1_per_μm_eV": 2.14, "onset_above_band_gap_eV": 0.18, "onset_of_direct_absorption_at_10_per_μm_eV": 2.31, "direct_absorption_at_589_nm_per_μm": 0.81, "efficiency_of_an_ideal_solar_cell_0.5_μm_thick_by_direct_absorption_percent": 18.8}, "structure": {"cell": {"a": 7.161, "b": 5.487, "c": 11.016}, "sites": [["Sr", "4c", 0.0199, 0.25, 0.2136], ["Sr", "4c", 0.3316, 0.25, 0.9184], ["Ir", "4c", 0.3205, 0.25, 0.5614], ["O", "4a", 0, 0, 0], ["O", "4c", 0.2139, 0.25, 0.3971], ["O", "4c", 0.4581, 0.25, 0.7069], ["O", "8d", 0.1623, 0.0014, 0.6127]], "relaxed_in": "r²SCAN", "starting_structure": "a calculated one from the Alexandria database"}, "ground_state": {"method": "r²SCAN", "program": "dft", "energy_above_hull_meV_per_atom": 2, "magnetic_order": "antiferromagnetic"}, "notes_on_the_results": {"notes": ["Every transition is moved up by 1.19 eV, which makes the least direct gap 2.00 eV, as in HSE06. The band gap in HSE06 is 1.96 eV, and without phonons nothing is absorbed between the two.", "The transition across r²SCAN's least direct gap, at the zone-boundary point k = (0, 0.5, 0.5), is forbidden or nearly so: its Kane energy 2|p|²/m is under 0.01 eV. The first transition at that point whose mean Kane energy is 1 eV or more lies 1.99 eV higher.", "Some polarisation reaches 1 per μm at 2.08 eV, and at 2.16 eV all of them do, a spread of 0.09 eV. By axis, it is first reached at 2.12 eV along a, 2.16 eV along b and 2.08 eV along c. In between, the strongest absorption falls back to 1.5 per μm, at 2.15 eV.", "Up to 9 eV, the mean ε₂, smoothed, has 5 peaks, of which the lowest in energy and the most prominent are 7.1 at 2.6 eV, 10 at 3.9 eV, 3.6 at 6.9 eV and 6.2 at 8.4 eV.", "Light of 589 nm lies above the direct gap, so the index there is the real part of a complex one, which we haven't tested and which can change fast with the wavelength. The mean index rises by 0.2554 from 656 to 486 nm, for an Abbe number of 7.9, which doesn't count, since the crystal absorbs at or near those wavelengths.", "Sunlight (AM1.5G) offers 15.6 mA/cm² above the band gap of 1.96 eV, of which a film 500 nm thick on a mirror, with no reflection at its front, absorbs 12.4. With only the radiative loss of a perfect absorber with that gap, a film's efficiency would be 18.8%. That is as uncertain as the absorption near the edge.", "The shift exceeds the gap that it corrects, so the strength of the absorption near the edge is uncertain. Where that absorption is strong, the index is uncertain too, even at long wavelengths. In a magnet one shift for all transitions is crude, and those within an ion's own shell, which colour many such crystals, are missing. If p, d or f levels of Ir form a band edge, spin–orbit coupling mixes them, which can brighten a weak or forbidden transition, though not one that parity forbids, and can shrink the spread between polarisations.", "The remaining notes are on the crystal's structure and ground state.", "The ground state's band edges weren't searched for again with spin–orbit coupling, so its gap with that may be too wide.", "Without a U, the gap in r²SCAN of a compound with moments on an open d shell can be several times too narrow."]}, "run_times": {"this_property": ["HSE06 single point with band energies (32 atoms, 16 k-points, bands at 3 k-points, spin-polarised): 2.6 min on 16 vCPUs (AMD EPYC).", "r²SCAN single point with independent-particle optics, 2 runs (32 atoms, 96 k-points, spin-polarised): 1.7 min (1 k-point for the optics, 101 empty bands) and 33 min (154 empty bands) on 16 vCPUs (AMD EPYC).", "Together these used 10 vCPU-hours."]}}